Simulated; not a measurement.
{"series": "Loss of PH3 from Ga(PH3)Z3 as a neutral molecule, in the gas", "what_changes": "the ligand Z, which stays", "about": "These values are gathered from the members' own records, and the series may have further members that aren't given here. A pair of members is compared in the methods that have both. The methods disagree on it if two put it in opposite orders, each by more than any stated margin, and it's otherwise too close to tell if one is within that margin. Signs are counted likewise. A percentage is null where the mean size is within the margin. Agreement between methods doesn't show that they're right.", "quantities": [{"quantity": "the reaction's enthalpy at 298 K, in kJ/mol", "methods_and_checks": ["Single points, in Gaussian bases, on PBE0-D3(BJ) structures, with shared vibrational and spin–orbit terms. CCSD(T) is in a triple-zeta basis, with MP2's correction to quadruple zeta. A member may never have been made. The check that follows covers only the members that are marked as within it. On 25 measured binding enthalpies of neutral ligands (mostly CO on transition metals, and amines and ethers on group 13), ωB97M-V is off by a mean of 13 kJ/mol (12%), and misses the marks that were set beforehand."], "members": [{"member": "GaH3(PH3) (Z = H)", "note": "It's within the check.", "ωB97M-V": 44.3, "PBE0-D3(BJ)": 55.6, "r²SCAN-D4": 57.6, "ωB97M(2)": 48.4, "CCSD(T)": 47.7}, {"member": "GaMe3(PH3) (Z = Me)", "note": "It's within the check.", "ωB97M-V": 26.3, "PBE0-D3(BJ)": 33.2, "r²SCAN-D4": 32.6, "ωB97M(2)": 29.2, "CCSD(T)": 29.0}, {"member": "GaEt3(PH3) (Z = Et)", "note": "It's within the check.", "ωB97M-V": 31.8, "PBE0-D3(BJ)": 38.1, "r²SCAN-D4": 36.5, "ωB97M(2)": 33.9, "CCSD(T)": 33.9}, {"member": "GaF3(PH3) (Z = F)", "note": "It's within the check.", "ωB97M-V": 81.2, "PBE0-D3(BJ)": 88.1, "r²SCAN-D4": 90.3, "ωB97M(2)": 83.7, "CCSD(T)": 83.7}, {"member": "GaCl3(PH3) (Z = Cl)", "note": "It's within the check.", "ωB97M-V": 62.4, "PBE0-D3(BJ)": 71.7, "r²SCAN-D4": 69.7, "ωB97M(2)": 65.5, "CCSD(T)": 64.1}, {"member": "GaBr3(PH3) (Z = Br)", "note": "It's within the check.", "ωB97M-V": 58.0, "PBE0-D3(BJ)": 67.8, "r²SCAN-D4": 64.2, "ωB97M(2)": 61.9, "CCSD(T)": 60.9}], "agreement": {"margin": 4.0, "all methods": {"on_each_member's_sign": {"agree": 6, "disagree": 0}, "on_each_pair's_order": {"agree": 13, "disagree": 0, "too_close_to_tell": 2}}, "PBE0-D3(BJ) against ωB97M-V": {"on_each_member's_sign": {"agree": 6, "disagree": 0}, "on_each_pair's_order": {"agree": 14, "disagree": 0, "too_close_to_tell": 1}, "mean_difference": 8.42, "mean_absolute_difference_as_percent_of_the_mean_size": 16.6, "mean_absolute_difference_in_changes_between_members_as_percent_of_their_mean_size": 9.5}, "r²SCAN-D4 against ωB97M-V": {"on_each_member's_sign": {"agree": 6, "disagree": 0}, "on_each_pair's_order": {"agree": 14, "disagree": 0, "too_close_to_tell": 1}, "mean_difference": 7.82, "mean_absolute_difference_as_percent_of_the_mean_size": 15.4, "mean_absolute_difference_in_changes_between_members_as_percent_of_their_mean_size": 13.9}, "ωB97M(2) against ωB97M-V": {"on_each_member's_sign": {"agree": 6, "disagree": 0}, "on_each_pair's_order": {"agree": 14, "disagree": 0, "too_close_to_tell": 1}, "mean_difference": 3.1, "mean_absolute_difference_as_percent_of_the_mean_size": 6.1, "mean_absolute_difference_in_changes_between_members_as_percent_of_their_mean_size": 3.8}, "CCSD(T) against ωB97M-V": {"on_each_member's_sign": {"agree": 6, "disagree": 0}, "on_each_pair's_order": {"agree": 14, "disagree": 0, "too_close_to_tell": 1}, "mean_difference": 2.55, "mean_absolute_difference_as_percent_of_the_mean_size": 5.0, "mean_absolute_difference_in_changes_between_members_as_percent_of_their_mean_size": 2.9}}}, {"quantity": "the length of the bond that breaks, in Å", "methods_and_checks": ["Relaxed in PBE0-D3(BJ), in the DFT code. On 33 measured gas-phase bond lengths, PBE0-D3(BJ) is off by a mean of 0.009 Å (0.5%), and passes the marks that were set beforehand."], "members": [{"member": "GaH3(PH3) (Z = H)", "PBE0-D3(BJ)": 2.522}, {"member": "GaMe3(PH3) (Z = Me)", "PBE0-D3(BJ)": 2.641}, {"member": "GaEt3(PH3) (Z = Et)", "PBE0-D3(BJ)": 2.643}, {"member": "GaF3(PH3) (Z = F)", "PBE0-D3(BJ)": 2.476}, {"member": "GaCl3(PH3) (Z = Cl)", "PBE0-D3(BJ)": 2.48}, {"member": "GaBr3(PH3) (Z = Br)", "PBE0-D3(BJ)": 2.476}]}]}